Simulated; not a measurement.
{"formula": "BaAl(BO3)F2", "space_group": "P-62c", "property": "point defect", "of": {"defect": "K on Ba's site"}, "method": {"name": "r²SCAN supercell at one k-point, searched from several starting structures in PBEsol, corrected for its size, and set against HSE06's band edges", "program": "VASP 6.6.1, with our DFT code for the band edges and the permittivity, and pydefect 0.10.1 for the correction", "known_error": "Twenty-four acceptors' levels were 0.26 eV from measured ones on average, and mostly too deep, and localised holes were up to 0.8 eV too deep; formation energies were 0.5 eV off for Schottky and Frenkel pairs, nearly all in halides, and a like calculation of neutral oxygen vacancies was 0.8 eV off."}, "notes": ["Charges from +1 to −1 were calculated, in a supercell of 64 atoms whose images lie 9.8 Å apart. There, at one mean-value k-point, away from Γ, VASP relaxed eight defect structures with PBEsol, and then, with r²SCAN, the best at each charge that the defect held. A relaxation stops, often at its first step in the second functional, once it is predicted to gain under 4 meV more in the first or 8 meV in the second, and that gain is counted. One that runs out of steps may have up to 50 meV left. The size correction (after Kumagai and Oba) uses a static permittivity of 8.7 to 9.3 by axis.", "The remaining notes are on the crystal's structure and ground state.", "The gap in r²SCAN is typically 20 to 30% too narrow, by our tests."], "caution": "Some of these results are doubtful; see the notes after them.", "values": {"host_band_gap_eV": 8.3, "stable_charges": [0, -1], "further_charges_may_be_stable": true, "transition_levels": [{"charges": "0/-1", "above_valence_band_eV": 1.74, "below_conduction_band_eV": 6.57, "kind": "hole localised at the defect"}], "formation_energy_with_fermi_level_at_valence_band_top_eV": {"0": 1.94, "-1": 3.68}, "formation_energy_with_fermi_level_in_mid_gap_eV": -0.47, "growth_for_these_energies": {"favours_the_defect": "most", "chemical_potentials_from_elements_at_0_K_eV": {"K": -2.97, "Ba": -6.44}, "in_equilibrium_with": ["O₂ gas at 1000 K and 1 bar", "solid Al₆(BO₃)₅F₃ from the Materials Project", "solid K₃AlF₆ from the Materials Project", "solid K₂B₄O₇ from the Materials Project", "solid K₅B₁₉O₃₁ from the Materials Project"]}, "unpaired_electrons": {"0": 1, "-1": 0}, "capture_of_a_carrier": {"charge_before": 0, "captures": "electron", "zero_phonon_line_eV": 6.57, "relaxation_energy_eV": 1.6, "mean_phonon_energy_meV": 91, "huang_rhys_factor": 17.6, "classical_barrier_to_nonradiative_capture_eV": 3.86, "emission_peak_if_radiative_eV": 4.97, "emission_width_at_300_K_eV": 0.92}}, "structure": {"cell": {"a": 4.887, "c": 9.372}, "sites": [["Ba", "2a", 0, 0, 0], ["Al", "2c", "1/3", "2/3", 0.25], ["B", "2d", "2/3", "1/3", 0.25], ["O", "6h", 0.3829, 0.0555, 0.25], ["F", "4f", "1/3", "2/3", 0.0538]], "relaxed_in": "r²SCAN", "starting_structure": "a calculated one from the Materials Project"}, "ground_state": {"method": "r²SCAN", "program": "our DFT code", "energy_above_hull_meV_per_atom": 0, "magnetic_order": "none"}, "notes_on_the_results": {"notes": ["Aligned by the mean electrostatic potential, HSE06's valence-band top lies 0.91 eV below r²SCAN's, and its conduction-band bottom 0.21 eV above r²SCAN's, whose gap is 7.18 eV with the supercell's settings. Unless it is said below, a deep level stays put while those edges move, so its depth changes by that edge's shift.", "At the level (0/−1) the hole is localised on a single O (one with 1 Al, 1 B, 1 Ba and 1 K neighbours). Its energy is taken from the orbital that it empties, in the distorted cell with that orbital filled, since r²SCAN would spread it out, and moves with the valence-band top from r²SCAN to HSE06. It isn't known whether the defect can turn positive, since no starting structure put a second hole into the first one's distortion.", "At a charge of −1, it has 6 F at 2.93 Å and 6 O at 2.97 Å, where Ba had 6 F at 2.87 Å and 6 O at 2.93 Å. At a charge of 0 the defect has the localised hole. 73% of its orbital is on one O, with 9% on another O and 9% on one F nearby. The first O's bond to B, of 1.36 Å, lengthens by 0.07 Å, its bond to Al, of 1.77 Å, lengthens by 0.12 Å, its bond to Ba, of 2.88 Å, lengthens by 0.03 Å, and its bond to K, of 2.97 Å, lengthens by 0.30 Å.", "At a charge of 0 the defect can capture an electron from the conduction-band bottom, which frees 6.57 eV. The atoms then move, by 3.1 amu^½ Å in mass-weighted distance, and give 1.60 eV to phonons, so the emission peaks at 4.97 eV. Of that relaxation, 0.52 eV is the correction for the cell's size, mostly for the ions' polarisation beyond it. The motion and its forces are only those within the cell. By the forces that set off that motion, the phonons' mean energy is 91 meV, and so the Huang–Rhys factor is 18. That makes the band 0.90 eV wide at half its height in the cold, and 0.92 eV at 300 K. The two states' parabolas cross 3.9 eV up, which is the classical barrier to capture without light. Any error in HSE06's gap passes into these energies. Stiff modes rule the phonons' mean energy, so the Huang–Rhys factor is a lower bound. The electron is taken from its band's edge, though by this method it first traps itself in this crystal, by 1.10 eV, which would lower the zero-phonon line by as much. In our tests in GaN, this method's emission peaks were 0.15 to 0.9 eV too low.", "By this method a hole also traps itself in the perfect crystal, by 1.19 eV, so no more than the rest of its depth binds it to the defect.", "F₂ and O₂ are taken as no richer than at 1000 K and 1 bar, and all else is at 0 K. With the Fermi level less than 4.63 eV below the conduction-band bottom its energy is below zero, so it would form until it had pushed the Fermi level back.", "Only the nearest neighbours are listed, so longer bonds may be left out. HSE06 often makes so wide a gap too narrow, by a few tenths of an eV or, in the widest, by over 2 eV, so levels may lie further from one edge or both than is given, and one just inside the true gap may be missed. The edges' error also passes into the formation energies of charged states, and of those with a shallow or localised carrier."]}, "run_times": {"this_property": ["Our DFT code, r²SCAN single point (16 atoms, 75 k-points): 14 s on 4 vCPUs (Intel Xeon).", "Our DFT code, HSE06 single point with band energies (16 atoms, 32 k-points, bands at 2 k-points): 30 s on 16 vCPUs (Intel Xeon).", "Our DFT code, r²SCAN single point with band energies (16 atoms, 108 k-points, bands at 4 k-points): 19 s on 4 vCPUs (Intel Xeon).", "Our DFT code, r²SCAN DFPT Γ-point phonons, permittivity and Born charges with their ground state (16 atoms, 75 k-points, further k-points of its own for the field's response): 27 s on 16 vCPUs (AMD EPYC).", "pydefect, finite-size charge corrections, 14 runs: 1 to 2 s each on 4 vCPUs (AMD EPYC), summing to 26 s.", "Its runs, timed or not, include those on the perfect crystal, and any on an element, but not those behind its hull of competing phases."]}}